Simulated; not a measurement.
{"formula": "PbGdAuTe3", "space_group": "Cmcm", "property": "Mössbauer parameters", "of": {"nucleus": "155Gd"}, "method": {"name": "r²SCAN+rVV10", "program": "dft", "known_error": "In our tests its isomer shifts missed 17 measured ones by 0.02 mm/s on average, of a range of 0.7."}, "notes": ["The parameters are for atoms at rest. Velocities are for the γ ray of 86.5 keV. The coupling is eQVzz, for the ground level's tabulated quadrupole moment Q of +1270 mb (Stone, IAEA, INDC(NDS)-0833, 2021).", "The isomer shift is against a source in SmPd₃, from the density at the nucleus by a straight line that is fitted to the measured shifts of 17 sites. Thirteen of those sites are in closely related silicides, and none is in an oxide. In our tests on three metals, Vzz was 0.4 to 1.6 times the measured one.", "Spin–orbit coupling is left out, which can move the gradients at and beside Pb, Gd, Au and Te. In our tests it moved some heavy elements' by next to nothing, and Bi's in Bi₂Se₃ by over half.", "The gradients are those of the magnetic state, whose order, uneven filling of the orbitals or slight distortion can give a site a gradient or an asymmetry that the structure's symmetry forbids.", "The remaining notes are on the crystal's structure and ground state.", "Without spin–orbit coupling, the gap in r²SCAN+rVV10 of a compound of Pb, Bi or Po can be far wider than the real one, as it is in PbTe and Bi₂Te₃.", "With spin–orbit coupling a gap in r²SCAN+rVV10 is usually too narrow, so it needn't be nearer the real one than the gap without.", "r²SCAN+rVV10 can choose the wrong magnetic order, or give one to a crystal that really has none."], "caution": "The crystal's structure or ground state is in some doubt; see the notes after the results.", "structure": {"cell": {"a": 4.306, "b": 14.718, "c": 11.225}, "sites": [["Pb", "4c", 0, 0.2276, 0.25], ["Gd", "4a", 0, 0, 0], ["Au", "4c", 0, 0.5303, 0.25], ["Te", "4c", 0, 0.9073, 0.25], ["Te", "8f", 0, 0.353, 0.5568]], "relaxed_in": "r²SCAN+rVV10", "starting_structure": "a calculated one from the Open Quantum Materials Database"}, "values": {"sites": {"Gd": {"isomer_shift_mm_per_s": 0.6, "quadrupole_coupling_mm_per_s": -2.79, "Vzz_1e21_V_per_m2": -6.33, "asymmetry": 0.55, "Vzz_axis": "at 31° to its shortest bond (to Te)"}}}, "ground_state": {"method": "r²SCAN+rVV10", "program": "dft", "energy_above_hull_meV_per_atom": 34, "magnetic_order": "antiferromagnetic", "kind_of_order_is_decided_in_this_method": false}, "notes_on_the_results": {"notes": ["No hyperfine field is given, since in our tests at Eu and Gd its contact part was 3 to 8 times the whole measured field.", "The remaining notes are on the crystal's structure and ground state.", "The magnetic order is undecided, since the lowest states are too close to rank with confidence.", "The gap depends on the order: in r²SCAN+rVV10 and on the same k-points, another state, with a net moment of 7.0 μB per formula unit, has a gap that is 0.11 eV narrower."]}, "run_times": {"this_property": ["r²SCAN+rVV10 single point with electric field gradients (24 atoms, 60 k-points, spin-polarised): 3.1 min on 16 vCPUs (Intel Xeon)."]}}